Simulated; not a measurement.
{"formula": "ZnCrSiO5", "space_group": "P-1", "property": "lattice thermal conductivity", "of": {"temperature_K": 300}, "method": {"name": "harmonic phonons by finite displacements in r²SCAN+U", "program": "Our DFT code for the forces and phonopy 4.13 for the interpolation, with our own scripts for the force constants and sums", "known_error": "In our tests of r²SCAN, 11 of 136 crystals with a measured structure had an imaginary mode, and in 7 crystals whose lowest mode was at 20i to 73i cm⁻¹, VASP's lay within 9 cm⁻¹ of it."}, "notes": ["Wavevectors q are in the reciprocal axes of the conventional cell.", "The remaining notes are on the crystal's structure and ground state.", "r²SCAN+U can choose the wrong magnetic order, or give one to a crystal that really has none."], "caution": "The crystal's structure or ground state is in some doubt; see the notes after the results.", "values": {"conductivity_W_per_m_K": null}, "structure": {"cell": {"a": 5.247, "b": 5.332, "c": 6.948, "alpha": 107.31, "beta": 107.8, "gamma": 98.52}, "sites": [["Zn", "2i", 0.2626, 0.6344, 0.2412], ["Cr", "1a", 0, 0, 0], ["Cr", "1b", 0, 0, 0.5], ["Si", "2i", 0.3206, 0.6314, 0.7471], ["O", "2i", 0.0868, 0.938, 0.256], ["O", "2i", 0.1305, 0.6715, 0.8958], ["O", "2i", 0.2278, 0.7483, 0.554], ["O", "2i", 0.32, 0.3082, 0.6546], ["O", "2i", 0.3495, 0.2483, 0.1063]], "relaxed_in": "r²SCAN+U (U = 1 eV on Cr)", "starting_structure": "a calculated one from the Alexandria database"}, "ground_state": {"method": "r²SCAN+U", "program": "our DFT code", "energy_above_hull_meV_per_atom": 90, "magnetic_order": "ferromagnetic", "kind_of_order_is_decided_in_this_method": false}, "notes_on_the_results": {"notes": ["No conductivity was calculated, since the Boltzmann equation needs every phonon to be real.", "There are imaginary modes at 4 of the 8 wavevectors that were calculated. The lowest calculated mode is 76i cm⁻¹ at q = (1/2, 0, 0). It has 70% of its kinetic energy on Cr and 22% on O, and moves the atoms mostly along c. Cr moves furthest. So the crystal would distort at 0 K, unless zero-point motion prevents it. Heat can make such a structure stable, which harmonic phonons can't show.", "The remaining notes are on the crystal's structure and ground state.", "The magnetic order is undecided, since the lowest states are too close to rank with confidence.", "The gap depends on the order: in r²SCAN+U and on the same k-points, another state, with opposed spins and no net moment, has a gap that is 0.21 eV wider.", "In our tests on oxides of tetravalent or pentavalent Cr, so narrow a gap in r²SCAN with a U was typically a quarter of HSE06's. So it may be several times too narrow, though the only one that we could set against measurement was too wide."]}, "run_times": {"this_property": ["Our DFT code, r²SCAN+U single point, 232 runs (spin-polarised): from 28 s (16 atoms, 360 k-points) to 4.9 min (32 atoms, 180 k-points) on 16 vCPUs, summing to 8.7 h.", "Our DFT code, PBEsol+U single point, 10 runs (16 atoms, spin-polarised): from 17 s (45 k-points, light settings) to 42 s (72 k-points) on 4 vCPUs (Intel Xeon), summing to 4.4 min.", "Our DFT code, PBEsol+U single point, 2 runs (16 atoms, spin-polarised): 21 s (245 k-points) and 33 s (360 k-points) on 16 vCPUs (Intel Xeon).", "Our DFT code, PBEsol+U search for the lowest filling of the orbitals, 2 runs (16 atoms, 18 k-points, spin-polarised, light settings): 12 s to 1.8 min each on 4 vCPUs (Intel Xeon).", "Our DFT code, PBEsol+U relaxation (16 atoms, 120 k-points, spin-polarised, 8 steps): 36 s on 16 vCPUs (Intel Xeon).", "Our DFT code, PBEsol+U single point with band energies, 3 runs (16 atoms, 245 k-points, spin-polarised): from 25 s (bands at 392 k-points) to 32 s (bands at 30 k-points) on 16 vCPUs, summing to 85 s.", "phonopy, phonon spectrum and thermal properties from given force constants (16 atoms): 2 s on 4 vCPUs (AMD EPYC).", "phonopy, phonon density of states from given force constants (16 atoms): 2 s on 4 vCPUs (AMD EPYC).", "Together these used 140 vCPU-hours."]}}